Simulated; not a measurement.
{"formula": "ZrB2", "space_group": "P6/mmm", "property": "lattice thermal conductivity", "of": {"temperature_K": 300}, "method": {"name": "the phonons' Boltzmann equation with three-phonon, four-phonon and isotope scattering but none by electrons, and wave-like tunnelling between branches, on forces from r²SCAN", "program": "The DFT code, phono3py 4.13 and FourPhonon 1.3, with our own scripts for the force constants", "known_error": "In our test on six metals, against the lattice's part in published calculations that have the electrons' scattering, three came within 15% and three were about 2 to 4 times too high, and four carbides and nitrides that we checked for their high values were 4 to 9 times too high."}, "notes": ["The conductivity is a mean over directions, for the perfect lattice as it is at 0 K, whether or not that survives to this temperature.", "The force constants were fitted to the forces in 78 randomly displaced supercells, without the long-range forces of Born charges, which need a gap.", "In r²SCAN the crystal has no gap, or one of under 0.1 eV. Heat that electrons carry, which is most of a good metal's, is left out, and so is their scattering of phonons. In our test, InAs, InSb and black phosphorus, whose calculated gaps are under 0.1 eV, came within 13% of their measured conductivities. Cu, TiC and θ-TaN came within 15% of the lattice's part in published calculations that have that scattering, but W was 4 times as high. Al was about 2 to 3.5 times as high as published even without it.", "The strongest bonds set the cubic forces' share, which says little of a loosely held atom.", "The carriers' medians are weighted by the heat that each mode carries, and that of the free path needn't be the product of the other two. These medians follow whichever modes still carry the heat, so more scattering can raise them.", "Branches are counted from the lowest at each wavevector.", "The phonons' mesh has 6,137 wavevectors, and a listed mode's share of the heat is that of all its equivalent wavevectors together. The modes nearest Γ also stand for the longer waves that the mesh misses, so their shares, and those of the lowest frequencies, depend on the mesh.", "The grains' walls are taken to scatter every phonon.", "The heat capacity and the diffusivity too are the vibrations' alone.", "The supercells' electrons are smeared by 0.2 eV, which weakens any anomaly that comes from the Fermi surface.", "Wavevectors q are in the reciprocal axes of the conventional cell."], "structure": {"cell": {"a": 3.168, "c": 3.551}, "sites": [["Zr", "1a", 0, 0, 0], ["B", "2d", "1/3", "2/3", 0.5]], "relaxed_in": "r²SCAN", "starting_structure": "a measured one from the Crystallography Open Database"}, "values": {"conductivity_W_per_m_K": 90, "conductivity_by_axis_W_per_m_K": {"a": 94, "b": 94, "c": 83}, "isotopically_pure_conductivity_W_per_m_K": 130, "conductivity_in_100_nm_grains_W_per_m_K": 31, "lattice_thermal_diffusivity_mm2_per_s": 35, "isochoric_heat_capacity_MJ_per_m3_K": 2.59, "heat_carriers": {"median_free_path_nm": 280, "median_speed_km_per_s": 5.3, "median_lifetime_ps": 48, "percent_of_heat_capacity_that_carries_half_the_heat": 1.7}, "frequency_below_which_heat_is_carried_cm-1": {"50%": 141, "90%": 233}, "percent_of_heat_by_frequency_cm-1": {"0 to 100": 22, "100 to 200": 60, "200 to 300": 11, "300 to 400": 0, "400 to 500": 1, "500 to 600": 3, "over 600": 3}, "percent_of_heat_by_branch": {"1": 35, "2": 24, "3": 35, "4": 1, "5": 1, "6": 2, "7 to 9": 3}, "modes_that_carry_the_most_heat": [{"branch": 3, "at": "q = (1/19, 0, 1/17)", "equivalent_wavevectors": 12, "frequency_cm-1": 81, "speed_km_per_s": 9.2, "lifetime_ps": 67, "percent_of_heat": 2.6}, {"branch": 3, "at": "q = (1/19, 0, 0)", "equivalent_wavevectors": 6, "frequency_cm-1": 61, "speed_km_per_s": 9.3, "lifetime_ps": 100, "percent_of_heat": 2.5}, {"branch": 3, "at": "q = (1/19, 0, 2/17)", "equivalent_wavevectors": 12, "frequency_cm-1": 115, "speed_km_per_s": 8.3, "lifetime_ps": 78, "percent_of_heat": 1.9}, {"branch": 3, "at": "q = (1/19, 1/19, 1/17)", "equivalent_wavevectors": 12, "frequency_cm-1": 116, "speed_km_per_s": 8.4, "lifetime_ps": 72, "percent_of_heat": 1.9}, {"branch": 1, "at": "q = (1/19, 0, 1/17)", "equivalent_wavevectors": 12, "frequency_cm-1": 47, "speed_km_per_s": 5.5, "lifetime_ps": 140, "percent_of_heat": 1.9}, {"branch": 3, "at": "q = (0, 0, 1/17)", "equivalent_wavevectors": 2, "frequency_cm-1": 47, "speed_km_per_s": 8.5, "lifetime_ps": 290, "percent_of_heat": 1.8}, {"branch": 3, "at": "q = (2/19, 1/19, 1/17)", "equivalent_wavevectors": 24, "frequency_cm-1": 157, "speed_km_per_s": 7.1, "lifetime_ps": 46, "percent_of_heat": 1.6}, {"branch": 3, "at": "q = (2/19, 0, 1/17)", "equivalent_wavevectors": 12, "frequency_cm-1": 128, "speed_km_per_s": 8.1, "lifetime_ps": 66, "percent_of_heat": 1.5}], "heat_capacity_weighted_anharmonic_linewidth_percent_of_frequency": 0.3, "cubic_forces_at_classical_thermal_displacements_percent_of_harmonic": 11, "four_phonon_percent_of_heat_carrying_phonons_scattering": 1, "tunnelling_percent_of_conductivity": 0}, "measured": ["Measured: thermal conductivity 57.9 W/(m K) (AlB2 type).", "Measured: thermal conductivity 140 W/(m K) (single crystal, in the basal plane, 298 K).", "Measured: thermal conductivity 98 W/(m K) (single crystal, along c, 298 K).", "Measured: thermal conductivity 57.9 W/(m K) (300 K).", "Measured: thermal conductivity 60 W/(m K) (AlB2 type (C32), ceramic)."], "ground_state": {"method": "r²SCAN", "program": "dft", "energy_above_hull_meV_per_atom": 0, "magnetic_order": "none"}, "notes_on_the_results": {"notes": ["The conductivity would be 1% higher without four-phonon scattering, and 5% lower in the relaxation-time approximation.", "Our own correction for the longest sound waves, which phono3py's mesh samples poorly, gives 6% of the conductivity.", "A separate calculation of its harmonic spectrum, by frozen waves, found no imaginary mode at its own wavevectors."]}, "run_times": {"this_property": ["Drawing of randomly displaced supercells: 1 s on 4 vCPUs (AMD EPYC).", "r²SCAN single point, 76 runs: from 3 s (18 atoms, 96 k-points) to 36 s (30 atoms, 168 k-points) on 16 vCPUs, summing to 13 min.", "r²SCAN single point, 6 runs: from 26 s (18 atoms, 84 k-points) to 31 s (21 atoms, 63 k-points) on 4 vCPUs (AMD EPYC), summing to 2.9 min.", "phono3py and FourPhonon, phonon Boltzmann transport with three-phonon scattering and randomly sampled four-phonon processes, after a fit of force constants to given forces (3 atoms, 6,137 three-phonon q-points): 4.7 min on 16 vCPUs (AMD EPYC).", "Together these used 4.9 vCPU-hours."]}}